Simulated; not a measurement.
{"formula": "LiBiZnF6", "space_group": "P-31c", "property": "band gap", "method": {"name": "HSE06, without phonons or spin–orbit coupling, but for the values that name the coupling", "program": "dft", "known_error": "In our tests on 56 compounds of Tl, Pb or Bi, HSE06 without spin–orbit coupling missed the measured gap by 0.5 eV on average, and was usually too wide."}, "notes": ["HSE06's band edges were sought on its k-mesh, at points where the ground state's bands lie at or near their edges, and where its own levels pointed to a narrower gap. So a place that symmetry doesn't fix is usually taken from those bands, and is only rough.", "The change that spin–orbit coupling makes to the gap is from HSE06 made self-consistent with it.", "In our tests on 16 gaps under 4 eV, HSE06 with the coupling was 0.2 eV narrower than measured on average, and it can be 1 eV narrower in an ionic crystal.", "Coordinates of k are in the reciprocal axes of the conventional cell."], "structure": {"cell": {"a": 5.184, "c": 9.937}, "sites": [["Li", "2c", "1/3", "2/3", 0.25], ["Bi", "2b", 0, 0, 0], ["Zn", "2d", "2/3", "1/3", 0.25], ["F", "12i", -0.0009, 0.3535, 0.6371]], "relaxed_in": "r²SCAN", "starting_structure": "a calculated one from the Alexandria database"}, "values": {"band_gap_eV": 6.03, "gap_type": "indirect", "valence_top_at": "near k = (0.34, 0.33, 0.48)", "conduction_bottom_at": "Γ", "least_direct_gap_eV": 6.44, "least_direct_gap_at": "Γ", "band_gap_with_spin_orbit_eV": 5.12, "least_direct_gap_with_spin_orbit_eV": 5.22}, "ground_state": {"method": "r²SCAN", "program": "dft", "energy_above_hull_meV_per_atom": 21, "band_gap_eV": 4.95, "band_gap_with_spin_orbit_eV": 4.09, "magnetic_order": "none"}, "run_times": {"this_property": ["HSE06 single point with band energies, 2 runs (18 atoms, 32 k-points): 16 s (bands at 1 k-point) and 25 s (bands at 2 k-points) on 16 vCPUs (Intel Xeon).", "HSE06+SOC single point with band energies (18 atoms, 32 k-points, bands at 1 k-point): 1.7 min on 32 vCPUs (Intel Xeon).", "Together these used 65 vCPU-minutes."]}}